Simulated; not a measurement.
{"formula": "NbON", "space_group": "P2_1/c", "property": "point defect", "of": {"defect": "N on O's site"}, "method": {"name": "DD-RSH-CAM supercell at one k-point, with the atoms held where r²SCAN left them after a search in PBEsol, and corrected for its size", "program": "VASP 6.6.1, with our DFT code for the band gap and the permittivities, and pydefect 0.10.1 for the correction", "known_error": "This sort of defect wasn't checked systematically, but donors' levels deeper than 0.1 eV were 0.4 eV from measured ones on average, and anion vacancies' 0.2 eV."}, "notes": ["Charges from +1 to −1 were calculated, in a supercell of 96 atoms whose images lie 10.4 Å apart. There, at one mean-value k-point, away from Γ, VASP relaxed eight defect structures with PBEsol, and then, with r²SCAN, the best at each charge that the defect held. A relaxation stops, often at its first step in the second functional, once it is predicted to gain under 4 meV more in the first or 8 meV in the second, and that gain is counted. One that runs out of steps may have up to 50 meV left. The size correction (after Kumagai and Oba) uses a static permittivity of 22 to 40 by axis.", "VASP then ran DD-RSH-CAM on four of the defect's structures and on the perfect cell, with the atoms held. Those are the states that were stable in r²SCAN or might become so, and the hybrid hasn't tested any other charge. The valence-band top is the perfect cell's highest level, moved by r²SCAN's step from its k-point to the true top, and the gap of 2.8 eV is DD-RSH-CAM's by our DFT code. DD-RSH-CAM's share of exact exchange falls from 100% at short range to 11% at long range, which is the inverse of the crystal's electronic permittivity, and is half way between at 0.3 Å. Where a band edge is made of d levels whose shell isn't full, DD-RSH-CAM's gap can be far too wide: by 1 to 3 eV in the monoxides from MnO to NiO (Liu et al., 2020, J. Phys.: Condens. Matter 32, 015502). In our tests it is 0.7 eV too wide in TiO₂, whose shell is empty, and in LiCoO₂, whose cobalt has no moment, it is 6.5 eV where HSE06 gives 4.2.", "Only the nearest neighbours are listed, so longer bonds may be left out.", "The remaining notes are on the crystal's structure and ground state.", "The gap in r²SCAN is typically 20 to 30% too narrow, by our tests."], "caution": "Some of these results are doubtful; see the notes after them.", "values": {"host_band_gap_eV": 2.82, "stable_charges": [0, -1], "transition_levels": [{"charges": "0/-1", "above_valence_band_eV": 0.91, "below_conduction_band_eV": 1.91}]}, "structure": {"cell": {"a": 4.982, "b": 5.04, "c": 5.197, "beta": 99.72}, "sites": [["Nb", "4e", 0.2074, 0.0483, 0.2804], ["O", "4e", 0.4394, 0.1782, 0.6503], ["N", "4e", 0.0547, 0.7451, 0.5253]], "relaxed_in": "r²SCAN", "starting_structure": "a measured one from the Crystallography Open Database"}, "ground_state": {"method": "r²SCAN", "program": "our DFT code", "energy_above_hull_meV_per_atom": 0, "magnetic_order": "none"}, "notes_on_the_results": {"notes": ["As the Fermi level rises through the gap, the defect's charge goes from 0 to −1. (0/−1) lies 0.91 eV above the valence-band top and 1.91 eV below the conduction-band bottom. No positive state was found to be stable in the gap (though the crossing (+1/0) lies only 0.16 eV inside the valence band).", "Counting from the valence-band top, the study from r²SCAN's energies, in HSE06's gap of 2.8 eV, has (0/−1) at 0.85 eV. That puts (0/−1) 1.92 eV below HSE06's conduction-band bottom.", "At a charge of −1, it has 3 Nb at 1.93 to 2.14 Å, where O had 3 Nb at 1.99 to 2.17 Å. At a charge of 0, with one unpaired electron and 54% of the atoms' spin on one N, it has 3 Nb at 2.02 to 2.20 Å, where O had 3 Nb at 1.99 to 2.17 Å.", "At a charge of +1, DD-RSH-CAM leaves a force of 0.9 eV/Å, net of any in the perfect cell, on an atom of a localised state that misses being stable by 0.16 eV, so that state might gain up to some tenths of an eV by relaxing."]}, "run_times": {"this_property": ["Our DFT code, r²SCAN DFPT permittivity and Born charges with their ground state (12 atoms, 120 k-points, further k-points of its own for the field's response): 11 s on 16 vCPUs (AMD EPYC).", "Our DFT code, RPA@r²SCAN dielectric matrix at one q-point with its ground state (12 atoms, 4 k-points, 1,154 empty bands, 150 eV screening cutoff): 14 s on 16 vCPUs (AMD EPYC).", "Our DFT code, DD-RSH-CAM single point (12 atoms, 80 k-points): 46 s on 16 vCPUs (AMD EPYC).", "Our DFT code, DD-RSH-CAM's screened stand-in single point with band energies (12 atoms, 80 k-points, bands at 5 k-points): 89 s on 16 vCPUs (AMD EPYC).", "Our DFT code, r²SCAN single point (12 atoms, 80 k-points): 10 s on 4 vCPUs (Intel Xeon Platinum 8488C).", "Our DFT code, HSE06 single point with band energies (12 atoms, 80 k-points, bands at 5 k-points): 65 s on 16 vCPUs (AMD EPYC).", "Our DFT code, r²SCAN single point with band energies (12 atoms, 160 k-points, bands at 4 k-points): 11 s on 4 vCPUs (AMD EPYC).", "Our DFT code, r²SCAN DFPT Γ-point phonons, permittivity and Born charges with their ground state (12 atoms, 120 k-points, further k-points of its own for the field's response): 26 s on 16 vCPUs (AMD EPYC).", "pydefect, finite-size charge corrections, 16 runs: 2 to 5 s each on 4 vCPUs, summing to 53 s.", "Its runs, timed or not, include those on the perfect crystal, and the semilocal search for the defect's structures."]}}